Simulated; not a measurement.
{"formula": "Sn(SeO3)2", "space_group": "P2_1/c", "property": "point defect", "of": {"defect": "Al on Sn's site"}, "method": {"name": "r²SCAN supercell at one k-point, searched from several starting structures in PBEsol, relaxed in VASP, given its energies by single points in our DFT code, corrected for its size, and set against HSE06's band edges", "program": "VASP 6.6.1 for the supercells' structures, with our DFT code for their energies, our DFT code for the band edges and the permittivity, and pydefect 0.10.1 for the correction", "known_error": "Twenty-four acceptors' levels were 0.26 eV from measured ones on average, and mostly too deep, and localised holes were up to 0.8 eV too deep; formation energies were 0.5 eV off for Schottky and Frenkel pairs, nearly all in halides, and a like calculation of neutral oxygen vacancies was 0.8 eV off. All those tests but the oxygen vacancies' had VASP's energies for the supercells, and not our DFT code's. The cells weren't relaxed again in our DFT code, which would usually change the energies only slightly. A capture's relaxation and emission peak are more sensitive to that."}, "notes": ["Charges from +1 to −1 were calculated, in a supercell of 54 atoms whose images lie 9.6 Å apart. There, at one mean-value k-point, away from Γ, VASP relaxed nine defect structures with PBEsol, and then, with r²SCAN, the best at each charge that the defect held. A relaxation stops, often at its first step in the second functional, once it is predicted to gain under 4 meV more in the first or 8 meV in the second, and that gain is counted. One that runs out of steps may have up to 50 meV left. The size correction (after Kumagai and Oba) uses a static permittivity of 5.3 to 12.5 by axis.", "The remaining notes are on the crystal's structure and ground state.", "The gap in r²SCAN is typically 20 to 30% too narrow, by our tests."], "caution": "Some of these results are doubtful; see the notes after them.", "structure": {"cell": {"a": 4.811, "b": 8.594, "c": 7.036, "beta": 111.43}, "sites": [["Sn", "2a", 0, 0, 0], ["Se", "4e", 0.3616, 0.1509, 0.6883], ["O", "4e", 0.0827, 0.0646, 0.7433], ["O", "4e", 0.2782, 0.1567, 0.1984], ["O", "4e", 0.3493, 0.6538, 0.5794]], "relaxed_in": "r²SCAN", "starting_structure": "a calculated one from the Materials Project"}, "values": {"host_band_gap_eV": 4.95, "stable_charges": [0, -1], "further_charges_may_be_stable": true, "transition_levels": [{"charges": "0/-1", "above_valence_band_eV": 1.19, "below_conduction_band_eV": 3.76, "kind": "hole localised at the defect"}], "formation_energy_with_fermi_level_at_valence_band_top_eV": {"0": 1.52, "-1": 2.71}, "formation_energy_with_fermi_level_in_mid_gap_eV": 0.23, "growth_for_these_energies": {"favours_the_defect": "most", "chemical_potentials_from_elements_at_0_K_eV": {"Al": -6.89, "Sn": -3.63}, "in_equilibrium_with": ["O₂ gas at 1000 K and 1 bar", "elemental Se", "solid Al₂(SeO₃)₃ (structure by analogy)"]}, "unpaired_electrons": {"0": 1, "-1": 0}, "capture_of_a_carrier": {"charge_before": 0, "captures": "electron", "zero_phonon_line_eV": 3.76, "relaxation_energy_eV": 1.03, "mean_phonon_energy_meV": 69, "huang_rhys_factor": 14.8, "classical_barrier_to_nonradiative_capture_eV": 1.82, "emission_peak_if_radiative_eV": 2.74, "emission_width_at_300_K_eV": 0.67}}, "ground_state": {"method": "r²SCAN", "program": "our DFT code", "energy_above_hull_meV_per_atom": 0, "magnetic_order": "none"}, "notes_on_the_results": {"notes": ["Aligned by the mean electrostatic potential, HSE06's valence-band top lies 0.61 eV below r²SCAN's, and its conduction-band bottom 0.33 eV above r²SCAN's, whose gap is 4.01 eV with the supercell's settings. These values leave out spin–orbit coupling, which hardly changes the ground state's gap. Unless it is said below, a deep level stays put while those edges move, so its depth changes by that edge's shift.", "The formation energies and levels are from single points in our DFT code with r²SCAN, at the same k-point, on the structures that VASP relaxed: the perfect cell's and the defect's at charges of +1, 0 and −1, and also as the trapped hole distorts it. The elements' energies are our DFT code's too, as the chemical potentials are. The structures, the spins, the orbitals that decide which states count and the relaxation that follows a capture are VASP's. So are r²SCAN's own gap and band edges above, and the energy by which the perfect crystal traps a carrier, which therefore compares only roughly with the energies here.", "At the level (0/−1) the hole is localised on a pair of O that were 2.68 Å apart. Its energy is taken from the orbital that it empties, in the distorted cell with that orbital filled, since r²SCAN would spread it out, and moves with the valence-band top from r²SCAN to HSE06. It isn't known whether the defect can turn positive, since no starting structure put a second hole into the first one's distortion.", "At a charge of −1, it has 6 O at 1.89 to 1.92 Å, where Sn had 6 O at 2.05 Å. At a charge of 0 the defect has the localised hole. It is shared by two O, which close from 2.68 to 2.33 Å and hold 44% and 28% of its orbital.", "At a charge of 0 the defect can capture an electron from the conduction-band bottom, which frees 3.76 eV. The atoms then move, by 2.4 amu^½ Å in mass-weighted distance, and give 1.03 eV to phonons, so the emission peaks at 2.74 eV. Of that relaxation, 0.35 eV is the correction for the cell's size, mostly for the ions' polarisation beyond it. The motion and its forces are only those within the cell. By the forces that set off that motion, the phonons' mean energy is 69 meV, and so the Huang–Rhys factor is 15. That makes the band 0.63 eV wide at half its height in the cold, and 0.67 eV at 300 K. The two states' parabolas cross 1.8 eV up, which is the classical barrier to capture without light. Any error in HSE06's gap passes into these energies. Stiff modes rule the phonons' mean energy, so the Huang–Rhys factor is a lower bound. The electron is taken from its band's edge, though by this method it first traps itself in this crystal, by 0.60 eV, which would lower the zero-phonon line by as much. In our tests in GaN, this method's emission peaks were 0.15 to 0.9 eV too low.", "These further numbers aren't settled. A state at a charge of +1 isn't counted, since this method can't put a further, loosely held hole on the same footing as the trapped first one. If it is counted, then by r²SCAN's own states, at +1, 0 and −1, without the trapped one, (+1/−1) lies 0.43 eV above the valence-band top. A carrier in a wide orbital is counted from its band edge there, and moves with it from r²SCAN to HSE06. The energy of so spread a hole depends on the cell. At its one k-point, the perfect crystal's highest filled level lies 0.08 eV below the valence-band top.", "By this method a hole also traps itself in the perfect crystal, by 0.57 eV, so no more than the rest of its depth binds it to the defect.", "O₂ is taken as no richer than at 1000 K and 1 bar, and all else is at 0 K. With the Fermi level less than 2.24 eV below the conduction-band bottom its energy is below zero, so it would form until it had pushed the Fermi level back.", "Only the nearest neighbours are listed, so longer bonds may be left out. HSE06 often makes so wide a gap too narrow, by a few tenths of an eV or, in the widest, by over 2 eV, so levels may lie further from one edge or both than is given, and one just inside the true gap may be missed. The edges' error also passes into the formation energies of charged states, and of those with a shallow or localised carrier.", "Another form of this crystal is 3 meV per atom lower, so this one may be unstable to a distortion that this supercell can't hold."]}, "run_times": {"this_property": ["Our DFT code, r²SCAN single point, 6 runs: from 13 s (18 atoms, 40 k-points) to 51 s (54 atoms, 1 k-point, spin-polarised) on 4 vCPUs, summing to 3.1 min.", "Our DFT code, HSE06 single point with band energies (18 atoms, 24 k-points, bands at 2 k-points): 61 s on 16 vCPUs (AMD EPYC).", "Our DFT code, r²SCAN single point with band energies, 2 runs (18 atoms, 72 k-points): 25 s (bands at 4 k-points) and 33 s (bands at 13 k-points) on 4 vCPUs.", "Our DFT code, r²SCAN DFPT Γ-point phonons, permittivity and Born charges with their ground state (18 atoms, 40 k-points, further k-points of its own for the field's response): 45 s on 16 vCPUs (AMD EPYC).", "pydefect, finite-size charge corrections, 17 runs: 2 to 3 s each on 4 vCPUs, summing to 35 s.", "Its runs, timed or not, include those on the perfect crystal, and any on an element, but not those behind its hull of competing phases."]}}